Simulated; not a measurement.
{"formula": "CaGeO3", "space_group": "P-1", "property": "band gap", "method": {"name": "HSE06, without phonons or spin–orbit coupling, but for the values that name the coupling", "program": "dft"}, "notes": ["Coordinates of k are in the reciprocal axes of the conventional cell.", "The remaining notes are on the crystal's structure and ground state.", "A real form can lie above another if it is made at high pressure or temperature. DFT can also misrank two forms, as r²SCAN puts rutile above anatase, and hcp Co above bcc."], "structure": {"cell": {"a": 7.301, "b": 7.543, "c": 8.135, "alpha": 103.48, "beta": 94.7, "gamma": 90.12}, "sites": [["Ca", "2i", 0.0305, 0.2536, 0.0123], ["Ca", "2i", 0.2586, 0.9269, 0.7078], ["Ca", "2i", 0.2614, 0.4261, 0.7085], ["Ge", "2i", 0.222, 0.5558, 0.3223], ["Ge", "2i", 0.225, 0.1063, 0.3184], ["Ge", "2i", 0.4464, 0.7739, 0.0947], ["O", "2i", 0.0259, 0.5736, 0.192], ["O", "2i", 0.0278, 0.0238, 0.1884], ["O", "2i", 0.2252, 0.6373, 0.538], ["O", "2i", 0.2306, 0.1268, 0.5321], ["O", "2i", 0.2589, 0.3197, 0.2707], ["O", "2i", 0.289, 0.7257, 0.9195], ["O", "2i", 0.3167, 0.2291, 0.9039], ["O", "2i", 0.4185, 0.6295, 0.2387], ["O", "2i", 0.421, 0.9971, 0.2261]], "relaxed_in": "r²SCAN", "starting_structure": "a measured one from the Crystallography Open Database"}, "values": {"band_gap_eV": 5.42, "gap_type": "indirect", "valence_top_at": "zone-boundary point k = (0.5, 0.5, −0.5)", "conduction_bottom_at": "Γ", "least_direct_gap_eV": 5.56, "least_direct_gap_at": "Γ", "band_gap_with_spin_orbit_eV": 5.42}, "ground_state": {"method": "r²SCAN", "program": "dft", "energy_above_hull_meV_per_atom": 12, "band_gap_eV": 4.28, "magnetic_order": "none"}, "notes_on_the_results": {"notes": ["Spin–orbit coupling doesn't change the gap in r²SCAN on this structure, and so is taken not to change HSE06's.", "The remaining notes are on the crystal's structure and ground state.", "The crystal lies 12 meV per atom above another structure of this formula, one from the Materials Project in space group I4_1/a."], "on_the_method": {"known_error": "In our tests on crystals other than halides to which it gave 4 to 6 eV, HSE06 missed 14 measured band gaps by 0.4 eV on average, nearly always too narrow, and 28 edges of absorption by as much, either way."}}, "run_times": {"this_property": ["HSE06 single point with band energies (30 atoms, 18 k-points, bands at 1 k-point): 2.8 min on 16 vCPUs (AMD EPYC).", "r²SCAN+SOC single point with band energies (30 atoms, 24 k-points, with a search for the band edges): 38 min on 16 vCPUs (AMD EPYC).", "Together these used 11 vCPU-hours.", "Of these, the runs added for a study of the band edges with spin–orbit coupling used 10 vCPU-hours."]}}